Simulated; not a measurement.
{"material": "amorphous Sr₀.₉Tb₀.₁O₁.₀₅ on GaN", "family": "amorphous insulators on GaN and silicon carbide", "design": {"channel": "GaN", "host": "Sr", "guest": "Tb", "share": 0.1, "nitrogen": 0}, "what": "one periodic stack of amorphous Sr₀.₉Tb₀.₁O₁.₀₅ and GaN(0001), with two interfaces", "formula": "Ga120Sr50Tb6H18N120O68", "method": "Quenched from the melt with the learned potential PET-MAD, and partly relaxed in r²SCAN (our DFT code) with the channel's inner planes held. The barriers use this stack's line-up, HSE06 edges for the channel, and dielectric-dependent PBE0 edges for the vibrating glass. The channel is two mirrored halves, whose backs are capped with hydrogen and face each other across a gap.", "check_against_measurements": {"summary": "Barriers for holes were compared with 18 photoemission values from three groups, mostly of simple oxides on GaN. A change of insulator within one group's values was 0.63 eV off, against 1.03 eV for predicting no change, but among the metal oxides alone it was hardly better than predicting no change. Barriers for electrons failed the same check (1.6 eV off, no better than no change), and oxynitrides, the interface's own dipole and the other properties are unchecked.", "properties": {"barrier for holes": {"bar": "missed, with an error in a change of 0.63 eV, where 0.5 was allowed and predicting no change gives 1.03", "least_change_taken_as_resolved": "0.65 eV"}}, "failed": {"barrier for electrons": "an error in a change of 1.63 eV, against a bar of 0.50 and 1.60 for predicting no change"}}, "known_limit": "Against 12 measured cases on GaN and SiC, ten of this method's conduction edges were within about 0.8 eV, as often high as low. MgO's was about 3 eV too low, and that of an oxide of Al and Ti 1.5 eV too high. So a change in the barrier for electrons between insulators was no better than predicting none. Where our DFT code holds a lanthanide's 4f shell in the core, it uses pslibrary's PAW files with an added f projector. That projector was set by agreement with VASP, so a repeat in VASP isn't wholly independent.", "caveats": ["The learned potential treated Tb as Y. DFT has Tb with its 4f shell in the core, so the edges leave out any 4f levels.", "By our own rule, a cell is partly crystallised if its cations' strongest Bragg peak is over half a perfect crystal's. Glassy ones have 0.15 to 0.4 of it, and some lie between.", "The hybrid's gaps of these glasses can miss those of real films by about 2 eV either way. Silica's is 9.9 eV against a measured 8.9 (Afanas'ev and Stesmans, 2000), and MgO's barriers on GaN are 2.3 eV for holes and 0.1 for electrons, against a measured 1.2 and 2.8 (Supardan and colleagues, 2019)."], "quench_ps": 14.1, "partly_crystallised": false, "strongest_bragg_peak_of_the_cations": 0.355, "barriers_ev": {"electrons": 1.361, "holes": -0.356}, "r2scan_gap_at_one_k_point_ev": 1.113, "largest_force_left_ev_angstrom": 0.347, "structure_from_learned_potential": {"lattice_angstrom": [[9.567, 5.524, 0.0], [-9.567, 5.524, 0.0], [0.0, 0.0, 55.054]], "sites_fractional": [["Ga", 0.9969, 0.4951, 0.499], ["Ga", 0.1748, 0.8256, 0.5117], ["Ga", 0.9997, 0.9946, 0.5116], ["Ga", 0.1706, 0.3503, 0.5102], ["Ga", 0.3292, 0.663, 0.5009], ["Ga", 0.3267, 0.1711, 0.5121], ["Ga", 0.5109, 0.5054, 0.5134], ["Ga", 0.6675, 0.8363, 0.512], ["Ga", 0.4965, 0.9994, 0.5035], ["Ga", 0.664, 0.3231, 0.5124], ["Ga", 0.8453, 0.6623, 0.5108], ["Ga", 0.8401, 0.1643, 0.5116], ["N", 0.1637, 0.663, 0.495], ["N", 0.3312, 0.0034, 0.4985], ["N", 0.1621, 0.173, 0.4993], ["N", 0.3451, 0.5038, 0.4972], ["N", 0.4983, 0.8321, 0.4973], ["N", 0.5015, 0.3335, 0.5001], ["N", 0.6761, 0.6711, 0.5], ["N", 0.8334, 0.9969, 0.4986], ["N", 0.6696, 0.1613, 0.4983], ["N", 0.826, 0.4891, 0.497], ["N", 0.0107, 0.8321, 0.4987], ["N", 0.9982, 0.3289, 0.4961], ["Ga", 0.1667, 0.6692, 0.4597], ["Ga", 0.3308, 0.0012, 0.4624], ["Ga", 0.1654, 0.1664, 0.4636], ["Ga", 0.3352, 0.4967, 0.4617], ["Ga", 0.5033, 0.8346, 0.4609], ["Ga", 0.4998, 0.3333, 0.464], ["Ga", 0.6675, 0.6671, 0.464], ["Ga", 0.8339, 0.9993, 0.4633], ["Ga", 0.6698, 0.1689, 0.4624], ["Ga", 0.8282, 0.4991, 0.4614], ["Ga", 0.001, 0.8336, 0.4634], ["Ga", 0.9998, 0.3288, 0.461], ["N", 0.0, 0.5, 0.4508], ["N", 0.1667, 0.8333, 0.4508], ["N", 0.0, 0.0, 0.4508], ["N", 0.1667, 0.3333, 0.4508], ["N", 0.3333, 0.6667, 0.4508], ["N", 0.3333, 0.1667, 0.4508], ["N", 0.5, 0.5, 0.4508], ["N", 0.6667, 0.8333, 0.4508], ["N", 0.5, 0.0, 0.4508], ["N", 0.6667, 0.3333, 0.4508], ["N", 0.8333, 0.6667, 0.4508], ["N", 0.8333, 0.1667, 0.4508], ["Ga", 0.0, 0.5, 0.4153], ["Ga", 0.1667, 0.8333, 0.4153], ["Ga", 0.0, 0.0, 0.4153], ["Ga", 0.1667, 0.3333, 0.4153], ["Ga", 0.3333, 0.6667, 0.4153], ["Ga", 0.3333, 0.1667, 0.4153], ["Ga", 0.5, 0.5, 0.4153], ["Ga", 0.6667, 0.8333, 0.4153], ["Ga", 0.5, 0.0, 0.4153], ["Ga", 0.6667, 0.3333, 0.4153], ["Ga", 0.8333, 0.6667, 0.4153], ["Ga", 0.8333, 0.1667, 0.4153], ["N", 0.1667, 0.6667, 0.4037], ["N", 0.3333, 1.0, 0.4037], ["N", 0.1667, 0.1667, 0.4037], ["N", 0.3333, 0.5, 0.4037], ["N", 0.5, 0.8333, 0.4037], ["N", 0.5, 0.3333, 0.4037], ["N", 0.6667, 0.6667, 0.4037], ["N", 0.8333, 1.0, 0.4037], ["N", 0.6667, 0.1667, 0.4037], ["N", 0.8333, 0.5, 0.4037], ["N", 0.0, 0.8333, 0.4037], ["N", 1.0, 0.3333, 0.4037], ["Ga", 0.1667, 0.6667, 0.3681], ["Ga", 0.3333, 1.0, 0.3681], ["Ga", 0.1667, 0.1667, 0.3681], ["Ga", 0.3333, 0.5, 0.3681], ["Ga", 0.5, 0.8333, 0.3681], ["Ga", 0.5, 0.3333, 0.3681], ["Ga", 0.6667, 0.6667, 0.3681], ["Ga", 0.8333, 1.0, 0.3681], ["Ga", 0.6667, 0.1667, 0.3681], ["Ga", 0.8333, 0.5, 0.3681], ["Ga", 0.0, 0.8333, 0.3681], ["Ga", 1.0, 0.3333, 0.3681], ["N", 0.0, 0.5, 0.3565], ["N", 0.1667, 0.8333, 0.3565], ["N", 0.0, 0.0, 0.3565], ["N", 0.1667, 0.3333, 0.3565], ["N", 0.3333, 0.6667, 0.3565], ["N", 0.3333, 0.1667, 0.3565], ["N", 0.5, 0.5, 0.3565], ["N", 0.6667, 0.8333, 0.3565], ["N", 0.5, 0.0, 0.3565], ["N", 0.6667, 0.3333, 0.3565], ["N", 0.8333, 0.6667, 0.3565], ["N", 0.8333, 0.1667, 0.3565], ["Ga", 0.0, 0.5, 0.3209], ["Ga", 0.1667, 0.8333, 0.3209], ["Ga", 0.0, 0.0, 0.3209], ["Ga", 0.1667, 0.3333, 0.3209], ["Ga", 0.3333, 0.6667, 0.3209], ["Ga", 0.3333, 0.1667, 0.3209], ["Ga", 0.5, 0.5, 0.3209], ["Ga", 0.6667, 0.8333, 0.3209], ["Ga", 0.5, 0.0, 0.3209], ["Ga", 0.6667, 0.3333, 0.3209], ["Ga", 0.8333, 0.6667, 0.3209], ["Ga", 0.8333, 0.1667, 0.3209], ["N", 0.1667, 0.6667, 0.3093], ["N", 0.3333, 1.0, 0.3093], ["N", 0.1667, 0.1667, 0.3093], ["N", 0.3333, 0.5, 0.3093], ["N", 0.5, 0.8333, 0.3093], ["N", 0.5, 0.3333, 0.3093], ["N", 0.6667, 0.6667, 0.3093], ["N", 0.8333, 1.0, 0.3093], ["N", 0.6667, 0.1667, 0.3093], ["N", 0.8333, 0.5, 0.3093], ["N", 0.0, 0.8333, 0.3093], ["N", 1.0, 0.3333, 0.3093], ["H", 0.3333, 1.0, 0.2908], ["H", 0.1667, 0.1667, 0.2908], ["H", 0.3333, 0.5, 0.2908], ["H", 0.5, 0.8333, 0.2908], ["H", 0.6667, 0.6667, 0.2908], ["H", 0.6667, 0.1667, 0.2908], ["H", 0.8333, 0.5, 0.2908], ["H", 0.0, 0.8333, 0.2908], ["H", 1.0, 0.3333, 0.2908], ["Ga", 0.0061, 0.5037, 0.0086], ["Ga", 0.1755, 0.8457, 0.9993], ["Ga", 0.9878, 0.9943, 0.9966], ["Ga", 0.1696, 0.3298, 0.0061], ["Ga", 0.3253, 0.6602, 0.9985], ["Ga", 0.336, 0.179, 0.9949], ["Ga", 0.5134, 0.5201, 0.0004], ["Ga", 0.6489, 0.8097, 0.0025], ["Ga", 0.5006, 0.9936, 0.9985], ["Ga", 0.6657, 0.3323, 0.0065], ["Ga", 0.8405, 0.6648, 0.9972], ["Ga", 0.8317, 0.1671, 0.9969], ["N", 0.1683, 0.6738, 0.013], ["N", 0.3444, 0.016, 0.0103], ["N", 0.1611, 0.1586, 0.0105], ["N", 0.3346, 0.4984, 0.0119], ["N", 0.4894, 0.8237, 0.0123], ["N", 0.5032, 0.3435, 0.0105], ["N", 0.684, 0.667, 0.0143], ["N", 0.8202, 0.9946, 0.0098], ["N", 0.6668, 0.1653, 0.0113], ["N", 0.8353, 0.4976, 0.0125], ["N", 0.0019, 0.8354, 0.0102], ["N", 0.0019, 0.3317, 0.012], ["Ga", 0.1705, 0.6714, 0.0483], ["Ga", 0.3356, 0.0031, 0.046], ["Ga", 0.1659, 0.1619, 0.0469], ["Ga", 0.3351, 0.5021, 0.0478], ["Ga", 0.4986, 0.8327, 0.0474], ["Ga", 0.4973, 0.3338, 0.0471], ["Ga", 0.6695, 0.6669, 0.0484], ["Ga", 0.8323, 0.999, 0.0461], ["Ga", 0.6664, 0.1638, 0.0474], ["Ga", 0.8325, 0.5021, 0.0487], ["Ga", 0.9999, 0.8335, 0.0459], ["Ga", 0.9986, 0.3304, 0.0486], ["N", 0.0, 0.5, 0.0588], ["N", 0.1667, 0.8333, 0.0588], ["N", 0.0, 0.0, 0.0588], ["N", 0.1667, 0.3333, 0.0588], ["N", 0.3333, 0.6667, 0.0588], ["N", 0.3333, 0.1667, 0.0588], ["N", 0.5, 0.5, 0.0588], ["N", 0.6667, 0.8333, 0.0588], ["N", 0.5, 0.0, 0.0588], ["N", 0.6667, 0.3333, 0.0588], ["N", 0.8333, 0.6667, 0.0588], ["N", 0.8333, 0.1667, 0.0588], ["Ga", 0.0, 0.5, 0.0943], ["Ga", 0.1667, 0.8333, 0.0943], ["Ga", 0.0, 0.0, 0.0943], ["Ga", 0.1667, 0.3333, 0.0943], ["Ga", 0.3333, 0.6667, 0.0943], ["Ga", 0.3333, 0.1667, 0.0943], ["Ga", 0.5, 0.5, 0.0943], ["Ga", 0.6667, 0.8333, 0.0943], ["Ga", 0.5, 0.0, 0.0943], ["Ga", 0.6667, 0.3333, 0.0943], ["Ga", 0.8333, 0.6667, 0.0943], ["Ga", 0.8333, 0.1667, 0.0943], ["N", 0.1667, 0.6667, 0.106], ["N", 0.3333, 1.0, 0.106], ["N", 0.1667, 0.1667, 0.106], ["N", 0.3333, 0.5, 0.106], ["N", 0.5, 0.8333, 0.106], ["N", 0.5, 0.3333, 0.106], ["N", 0.6667, 0.6667, 0.106], ["N", 0.8333, 1.0, 0.106], ["N", 0.6667, 0.1667, 0.106], ["N", 0.8333, 0.5, 0.106], ["N", 0.0, 0.8333, 0.106], ["N", 1.0, 0.3333, 0.106], ["Ga", 0.1667, 0.6667, 0.1415], ["Ga", 0.3333, 1.0, 0.1415], ["Ga", 0.1667, 0.1667, 0.1415], ["Ga", 0.3333, 0.5, 0.1415], ["Ga", 0.5, 0.8333, 0.1415], ["Ga", 0.5, 0.3333, 0.1415], ["Ga", 0.6667, 0.6667, 0.1415], ["Ga", 0.8333, 1.0, 0.1415], ["Ga", 0.6667, 0.1667, 0.1415], ["Ga", 0.8333, 0.5, 0.1415], ["Ga", 0.0, 0.8333, 0.1415], ["Ga", 1.0, 0.3333, 0.1415], ["N", 0.0, 0.5, 0.1532], ["N", 0.1667, 0.8333, 0.1532], ["N", 0.0, 0.0, 0.1532], ["N", 0.1667, 0.3333, 0.1532], ["N", 0.3333, 0.6667, 0.1532], ["N", 0.3333, 0.1667, 0.1532], ["N", 0.5, 0.5, 0.1532], ["N", 0.6667, 0.8333, 0.1532], ["N", 0.5, 0.0, 0.1532], ["N", 0.6667, 0.3333, 0.1532], ["N", 0.8333, 0.6667, 0.1532], ["N", 0.8333, 0.1667, 0.1532], ["Ga", 0.0, 0.5, 0.1887], ["Ga", 0.1667, 0.8333, 0.1887], ["Ga", 0.0, 0.0, 0.1887], ["Ga", 0.1667, 0.3333, 0.1887], ["Ga", 0.3333, 0.6667, 0.1887], ["Ga", 0.3333, 0.1667, 0.1887], ["Ga", 0.5, 0.5, 0.1887], ["Ga", 0.6667, 0.8333, 0.1887], ["Ga", 0.5, 0.0, 0.1887], ["Ga", 0.6667, 0.3333, 0.1887], ["Ga", 0.8333, 0.6667, 0.1887], ["Ga", 0.8333, 0.1667, 0.1887], ["N", 0.1667, 0.6667, 0.2003], ["N", 0.3333, 1.0, 0.2003], ["N", 0.1667, 0.1667, 0.2003], ["N", 0.3333, 0.5, 0.2003], ["N", 0.5, 0.8333, 0.2003], ["N", 0.5, 0.3333, 0.2003], ["N", 0.6667, 0.6667, 0.2003], ["N", 0.8333, 1.0, 0.2003], ["N", 0.6667, 0.1667, 0.2003], ["N", 0.8333, 0.5, 0.2003], ["N", 0.0, 0.8333, 0.2003], ["N", 1.0, 0.3333, 0.2003], ["H", 0.3333, 1.0, 0.2189], ["H", 0.1667, 0.1667, 0.2189], ["H", 0.3333, 0.5, 0.2189], ["H", 0.5, 0.8333, 0.2189], ["H", 0.6667, 0.6667, 0.2189], ["H", 0.6667, 0.1667, 0.2189], ["H", 0.8333, 0.5, 0.2189], ["H", 0.0, 0.8333, 0.2189], ["H", 1.0, 0.3333, 0.2189], ["Sr", 0.2834, 0.4949, 0.8895], ["Sr", 0.94, 0.7785, 0.7316], ["O", 0.6184, 0.6717, 0.7893], ["O", 0.774, 0.3749, 0.6467], ["O", 0.1315, 0.7045, 0.9222], ["O", 0.7662, 0.096, 0.6071], ["O", 0.3382, 0.2506, 0.8234], ["Sr", 0.4146, 0.633, 0.7708], ["O", 0.7475, 0.0492, 0.916], ["O", 0.9624, 0.8125, 0.596], ["Sr", 0.9587, 0.4645, 0.89], ["Sr", 0.9943, 0.139, 0.9277], ["O", 0.1387, 0.2958, 0.8647], ["O", 0.334, 0.3679, 0.7714], ["Tb", 0.4736, 0.0595, 0.7646], ["O", 0.4435, 0.2248, 0.6505], ["O", 0.3865, 0.6831, 0.5972], ["O", 0.2533, 0.6126, 0.968], ["O", 0.2417, 0.7992, 0.5407], ["Sr", 0.5949, 0.1805, 0.622], ["O", 0.379, 0.6314, 0.6952], ["Sr", 0.2246, 0.3972, 0.823], ["O", 0.2117, 0.8666, 0.9675], ["O", 0.9966, 0.8486, 0.7742], ["O", 0.87, 0.8645, 0.6999], ["O", 0.3473, 0.2541, 0.965], ["Sr", 0.9108, 0.1509, 0.8509], ["O", 0.1256, 0.6599, 0.6438], ["O", 0.8013, 0.7877, 0.917], ["Sr", 0.6675, 0.7475, 0.8301], ["Sr", 0.3607, 0.492, 0.9456], ["O", 0.8803, 0.6348, 0.5419], ["O", 0.4845, 0.5611, 0.6498], ["O", 0.5844, 0.4473, 0.6938], ["Tb", 0.6164, 0.4462, 0.6523], ["O", 0.1228, 0.3875, 0.9246], ["Sr", 0.1993, 0.7195, 0.6027], ["Tb", 0.6668, 0.143, 0.9395], ["O", 0.5141, 0.1982, 0.7336], ["Tb", 0.3385, 0.8131, 0.9425], ["Sr", 0.3596, 0.1838, 0.9203], ["O", 0.8159, 0.9055, 0.8623], ["O", 0.1731, 0.4296, 0.5397], ["O", 0.9864, 0.9696, 0.5443], ["O", 0.373, 0.0387, 0.5959], ["Sr", 0.7938, 0.7602, 0.5623], ["O", 0.8734, 0.1916, 0.5439], ["Sr", 0.9797, 0.4702, 0.6706], ["Sr", 0.6884, 0.8467, 0.9464], ["O", 0.3708, 0.8328, 0.7544], ["O", 0.4434, 0.1988, 0.8725], ["O", 0.3052, 0.8832, 0.6829], ["Sr", 0.1746, 0.9408, 0.5654], ["O", 0.7152, 0.5627, 0.8258], ["Sr", 0.0147, 0.0976, 0.6853], ["Sr", 0.2098, 0.1272, 0.8617], ["O", 0.7647, 0.3466, 0.9214], ["Sr", 0.2462, 0.1147, 0.6237], ["Sr", 0.5253, 0.3947, 0.7962], ["Sr", 0.3988, 0.1261, 0.6906], ["O", 0.6128, 0.2011, 0.793], ["O", 0.5489, 0.6595, 0.9761], ["Sr", 0.2611, 0.7317, 0.7157], ["O", 0.4676, 0.4335, 0.9105], ["O", 0.2766, 0.627, 0.8028], ["O", 0.166, 0.6204, 0.8675], ["Sr", 0.8517, 0.322, 0.8061], ["Sr", 0.6081, 0.8342, 0.8889], ["O", 0.8419, 0.6264, 0.9653], ["Sr", 0.384, 0.6526, 0.5556], ["Sr", 0.9936, 0.2974, 0.6196], ["O", 0.9538, 0.9873, 0.9643], ["O", 0.5133, 0.5238, 0.5465], ["Sr", 0.0149, 0.4838, 0.9483], ["O", 0.8002, 0.6723, 0.6504], ["O", 0.1159, 0.0111, 0.9054], ["Sr", 0.3026, 0.4043, 0.6767], ["Sr", 0.8645, 0.5684, 0.6145], ["O", 0.2977, 0.1658, 0.5447], ["Sr", 0.2531, 0.8555, 0.8863], ["Sr", 0.4138, 0.494, 0.6097], ["Sr", 0.3622, 0.7379, 0.6571], ["O", 0.5004, 0.947, 0.8593], ["O", 0.3124, 0.0109, 0.7903], ["Sr", 0.0412, 0.795, 0.6698], ["O", 0.993, 0.6141, 0.7078], ["O", 0.0021, 0.2087, 0.8106], ["Sr", 0.9333, 0.4436, 0.5541], ["O", 0.6313, 0.8466, 0.5443], ["O", 0.4758, 0.6185, 0.8574], ["Sr", 0.0237, 0.8362, 0.9423], ["O", 0.4515, 0.0233, 0.9203], ["Tb", 0.8143, 0.6572, 0.7854], ["O", 0.054, 0.997, 0.6505], ["O", 0.6717, 0.2936, 0.5448], ["Sr", 0.4498, 0.1029, 0.8281], ["O", 0.0634, 0.3164, 0.6637], ["O", 0.4538, 0.7224, 0.9237], ["Sr", 0.6256, 0.1596, 0.8822], ["Sr", 0.4145, 0.3511, 0.7324], ["Sr", 0.643, 0.6891, 0.6867], ["Sr", 0.1714, 0.7593, 0.7847], ["Sr", 0.9464, 0.611, 0.8419], ["O", 0.828, 0.5958, 0.8821], ["Sr", 0.5048, 0.3201, 0.5674], ["Tb", 0.9264, 0.8297, 0.8836], ["O", 0.6045, 0.4256, 0.6075], ["Sr", 0.3512, 0.7274, 0.8409], ["Sr", 0.6683, 0.0535, 0.5674], ["Sr", 0.856, 0.8809, 0.6267], ["Sr", 0.154, 0.1124, 0.7893], ["Sr", 0.7426, 0.4202, 0.7211], ["O", 0.944, 0.5665, 0.7976], ["O", 0.7408, 0.5663, 0.7497], ["O", 0.1924, 0.2737, 0.6018], ["O", 0.8233, 0.3155, 0.8528], ["Sr", 0.5711, 0.4545, 0.8661], ["O", 0.2414, 0.2056, 0.7039], ["O", 0.8515, 0.2254, 0.9656], ["O", 0.5414, 0.9686, 0.9672], ["Sr", 0.7105, 0.5375, 0.9243], ["O", 0.0959, 0.8646, 0.8558], ["O", 0.0036, 0.4874, 0.5935], ["Sr", 0.0956, 0.2099, 0.5615]]}, "structure_after_r2scan": {"lattice_angstrom": [[9.567, 5.524, 0.0], [-9.567, 5.524, 0.0], [0.0, 0.0, 55.054]], "sites_fractional": [["Ga", 0.9969, 0.4951, 0.5003], ["Ga", 0.1745, 0.8276, 0.5115], ["Ga", 0.9995, 0.9956, 0.5118], ["Ga", 0.1688, 0.35, 0.5104], ["Ga", 0.3279, 0.6635, 0.5019], ["Ga", 0.3258, 0.1722, 0.5119], ["Ga", 0.5082, 0.5049, 0.5136], ["Ga", 0.6669, 0.8358, 0.5122], ["Ga", 0.495, 0.9992, 0.5045], ["Ga", 0.6612, 0.323, 0.5123], ["Ga", 0.8438, 0.6622, 0.5109], ["Ga", 0.8375, 0.1638, 0.5114], ["N", 0.1626, 0.6634, 0.4953], ["N", 0.3308, 0.0045, 0.4983], ["N", 0.1607, 0.1734, 0.4991], ["N", 0.3429, 0.5039, 0.4973], ["N", 0.4976, 0.8323, 0.4974], ["N", 0.5002, 0.3343, 0.4998], ["N", 0.6747, 0.6706, 0.5], ["N", 0.8326, 0.9967, 0.4987], ["N", 0.6677, 0.1613, 0.4983], ["N", 0.8261, 0.4893, 0.4971], ["N", 0.0095, 0.8327, 0.4988], ["N", 0.9969, 0.3288, 0.4961], ["Ga", 0.1663, 0.6688, 0.4601], ["Ga", 0.3313, 0.0015, 0.4626], ["Ga", 0.165, 0.1666, 0.4637], ["Ga", 0.3351, 0.4971, 0.462], ["Ga", 0.5031, 0.8347, 0.4614], ["Ga", 0.4996, 0.3336, 0.4641], ["Ga", 0.6674, 0.667, 0.4642], ["Ga", 0.8339, 0.9993, 0.4635], ["Ga", 0.6692, 0.1684, 0.4626], ["Ga", 0.8287, 0.499, 0.4618], ["Ga", 0.001, 0.8339, 0.4635], ["Ga", 0.9996, 0.3293, 0.4613], ["N", 0.0, 0.5, 0.4508], ["N", 0.1667, 0.8333, 0.4508], ["N", 0.0, 0.0, 0.4508], ["N", 0.1667, 0.3333, 0.4508], ["N", 0.3333, 0.6667, 0.4508], ["N", 0.3333, 0.1667, 0.4508], ["N", 0.5, 0.5, 0.4508], ["N", 0.6667, 0.8333, 0.4508], ["N", 0.5, 0.0, 0.4508], ["N", 0.6667, 0.3333, 0.4508], ["N", 0.8333, 0.6667, 0.4508], ["N", 0.8333, 0.1667, 0.4508], ["Ga", 0.0, 0.5, 0.4153], ["Ga", 0.1667, 0.8333, 0.4153], ["Ga", 0.0, 0.0, 0.4153], ["Ga", 0.1667, 0.3333, 0.4153], ["Ga", 0.3333, 0.6667, 0.4153], ["Ga", 0.3333, 0.1667, 0.4153], ["Ga", 0.5, 0.5, 0.4153], ["Ga", 0.6667, 0.8333, 0.4153], ["Ga", 0.5, 0.0, 0.4153], ["Ga", 0.6667, 0.3333, 0.4153], ["Ga", 0.8333, 0.6667, 0.4153], ["Ga", 0.8333, 0.1667, 0.4153], ["N", 0.1667, 0.6667, 0.4037], ["N", 0.3333, 1.0, 0.4037], ["N", 0.1667, 0.1667, 0.4037], ["N", 0.3333, 0.5, 0.4037], ["N", 0.5, 0.8333, 0.4037], ["N", 0.5, 0.3333, 0.4037], ["N", 0.6667, 0.6667, 0.4037], ["N", 0.8333, 1.0, 0.4037], ["N", 0.6667, 0.1667, 0.4037], ["N", 0.8333, 0.5, 0.4037], ["N", 0.0, 0.8333, 0.4037], ["N", 1.0, 0.3333, 0.4037], ["Ga", 0.1667, 0.6667, 0.3681], ["Ga", 0.3333, 1.0, 0.3681], ["Ga", 0.1667, 0.1667, 0.3681], ["Ga", 0.3333, 0.5, 0.3681], ["Ga", 0.5, 0.8333, 0.3681], ["Ga", 0.5, 0.3333, 0.3681], ["Ga", 0.6667, 0.6667, 0.3681], ["Ga", 0.8333, 1.0, 0.3681], ["Ga", 0.6667, 0.1667, 0.3681], ["Ga", 0.8333, 0.5, 0.3681], ["Ga", 0.0, 0.8333, 0.3681], ["Ga", 1.0, 0.3333, 0.3681], ["N", 0.0, 0.5, 0.3565], ["N", 0.1667, 0.8333, 0.3565], ["N", 0.0, 0.0, 0.3565], ["N", 0.1667, 0.3333, 0.3565], ["N", 0.3333, 0.6667, 0.3565], ["N", 0.3333, 0.1667, 0.3565], ["N", 0.5, 0.5, 0.3565], ["N", 0.6667, 0.8333, 0.3565], ["N", 0.5, 0.0, 0.3565], ["N", 0.6667, 0.3333, 0.3565], ["N", 0.8333, 0.6667, 0.3565], ["N", 0.8333, 0.1667, 0.3565], ["Ga", 0.0, 0.5, 0.3209], ["Ga", 0.1667, 0.8333, 0.3209], ["Ga", 0.0, 0.0, 0.3209], ["Ga", 0.1667, 0.3333, 0.3209], ["Ga", 0.3333, 0.6667, 0.3209], ["Ga", 0.3333, 0.1667, 0.3209], ["Ga", 0.5, 0.5, 0.3209], ["Ga", 0.6667, 0.8333, 0.3209], ["Ga", 0.5, 0.0, 0.3209], ["Ga", 0.6667, 0.3333, 0.3209], ["Ga", 0.8333, 0.6667, 0.3209], ["Ga", 0.8333, 0.1667, 0.3209], ["N", 0.1667, 0.6667, 0.3093], ["N", 0.3333, 1.0, 0.3093], ["N", 0.1667, 0.1667, 0.3093], ["N", 0.3333, 0.5, 0.3093], ["N", 0.5, 0.8333, 0.3093], ["N", 0.5, 0.3333, 0.3093], ["N", 0.6667, 0.6667, 0.3093], ["N", 0.8333, 1.0, 0.3093], ["N", 0.6667, 0.1667, 0.3093], ["N", 0.8333, 0.5, 0.3093], ["N", 0.0, 0.8333, 0.3093], ["N", 1.0, 0.3333, 0.3093], ["H", 0.3333, 1.0, 0.2908], ["H", 0.1667, 0.1667, 0.2908], ["H", 0.3333, 0.5, 0.2908], ["H", 0.5, 0.8333, 0.2908], ["H", 0.6667, 0.6667, 0.2908], ["H", 0.6667, 0.1667, 0.2908], ["H", 0.8333, 0.5, 0.2908], ["H", 0.0, 0.8333, 0.2908], ["H", 1.0, 0.3333, 0.2908], ["Ga", 0.0106, 0.5025, 0.0072], ["Ga", 0.1723, 0.8484, 0.9991], ["Ga", 0.9862, 0.9953, 0.9973], ["Ga", 0.1858, 0.3296, 1.0], ["Ga", 0.324, 0.6643, 0.9985], ["Ga", 0.3271, 0.1836, 0.9986], ["Ga", 0.5044, 0.5174, 0.9989], ["Ga", 0.6477, 0.8087, 0.0019], ["Ga", 0.5012, 0.998, 0.9987], ["Ga", 0.6694, 0.3337, 0.0062], ["Ga", 0.8389, 0.6636, 0.9973], ["Ga", 0.8354, 0.1693, 0.9964], ["N", 0.1669, 0.6776, 0.0129], ["N", 0.3432, 0.0178, 0.0107], ["N", 0.1536, 0.1544, 0.0128], ["N", 0.3345, 0.5047, 0.0122], ["N", 0.4904, 0.8276, 0.012], ["N", 0.5058, 0.344, 0.0104], ["N", 0.679, 0.6629, 0.0136], ["N", 0.8174, 0.9937, 0.0099], ["N", 0.6697, 0.1667, 0.0114], ["N", 0.8393, 0.498, 0.0124], ["N", 0.9984, 0.8347, 0.0105], ["N", 0.0121, 0.3326, 0.0101], ["Ga", 0.17, 0.6713, 0.0479], ["Ga", 0.3351, 0.0032, 0.0461], ["Ga", 0.1641, 0.1638, 0.0474], ["Ga", 0.3333, 0.5011, 0.0471], ["Ga", 0.4983, 0.8324, 0.047], ["Ga", 0.4983, 0.3347, 0.047], ["Ga", 0.6688, 0.6661, 0.0477], ["Ga", 0.8317, 0.9988, 0.0458], ["Ga", 0.6667, 0.1638, 0.0471], ["Ga", 0.8339, 0.5026, 0.0483], ["Ga", 0.9995, 0.834, 0.0458], ["Ga", 0.0014, 0.33, 0.0469], ["N", 0.0, 0.5, 0.0588], ["N", 0.1667, 0.8333, 0.0588], ["N", 0.0, 0.0, 0.0588], ["N", 0.1667, 0.3333, 0.0588], ["N", 0.3333, 0.6667, 0.0588], ["N", 0.3333, 0.1667, 0.0588], ["N", 0.5, 0.5, 0.0588], ["N", 0.6667, 0.8333, 0.0588], ["N", 0.5, 0.0, 0.0588], ["N", 0.6667, 0.3333, 0.0588], ["N", 0.8333, 0.6667, 0.0588], ["N", 0.8333, 0.1667, 0.0588], ["Ga", 0.0, 0.5, 0.0943], ["Ga", 0.1667, 0.8333, 0.0943], ["Ga", 0.0, 0.0, 0.0943], ["Ga", 0.1667, 0.3333, 0.0943], ["Ga", 0.3333, 0.6667, 0.0943], ["Ga", 0.3333, 0.1667, 0.0943], ["Ga", 0.5, 0.5, 0.0943], ["Ga", 0.6667, 0.8333, 0.0943], ["Ga", 0.5, 0.0, 0.0943], ["Ga", 0.6667, 0.3333, 0.0943], ["Ga", 0.8333, 0.6667, 0.0943], ["Ga", 0.8333, 0.1667, 0.0943], ["N", 0.1667, 0.6667, 0.106], ["N", 0.3333, 1.0, 0.106], ["N", 0.1667, 0.1667, 0.106], ["N", 0.3333, 0.5, 0.106], ["N", 0.5, 0.8333, 0.106], ["N", 0.5, 0.3333, 0.106], ["N", 0.6667, 0.6667, 0.106], ["N", 0.8333, 1.0, 0.106], ["N", 0.6667, 0.1667, 0.106], ["N", 0.8333, 0.5, 0.106], ["N", 0.0, 0.8333, 0.106], ["N", 1.0, 0.3333, 0.106], ["Ga", 0.1667, 0.6667, 0.1415], ["Ga", 0.3333, 1.0, 0.1415], ["Ga", 0.1667, 0.1667, 0.1415], ["Ga", 0.3333, 0.5, 0.1415], ["Ga", 0.5, 0.8333, 0.1415], ["Ga", 0.5, 0.3333, 0.1415], ["Ga", 0.6667, 0.6667, 0.1415], ["Ga", 0.8333, 1.0, 0.1415], ["Ga", 0.6667, 0.1667, 0.1415], ["Ga", 0.8333, 0.5, 0.1415], ["Ga", 0.0, 0.8333, 0.1415], ["Ga", 1.0, 0.3333, 0.1415], ["N", 0.0, 0.5, 0.1532], ["N", 0.1667, 0.8333, 0.1532], ["N", 0.0, 0.0, 0.1532], ["N", 0.1667, 0.3333, 0.1532], ["N", 0.3333, 0.6667, 0.1532], ["N", 0.3333, 0.1667, 0.1532], ["N", 0.5, 0.5, 0.1532], ["N", 0.6667, 0.8333, 0.1532], ["N", 0.5, 0.0, 0.1532], ["N", 0.6667, 0.3333, 0.1532], ["N", 0.8333, 0.6667, 0.1532], ["N", 0.8333, 0.1667, 0.1532], ["Ga", 0.0, 0.5, 0.1887], ["Ga", 0.1667, 0.8333, 0.1887], ["Ga", 0.0, 0.0, 0.1887], ["Ga", 0.1667, 0.3333, 0.1887], ["Ga", 0.3333, 0.6667, 0.1887], ["Ga", 0.3333, 0.1667, 0.1887], ["Ga", 0.5, 0.5, 0.1887], ["Ga", 0.6667, 0.8333, 0.1887], ["Ga", 0.5, 0.0, 0.1887], ["Ga", 0.6667, 0.3333, 0.1887], ["Ga", 0.8333, 0.6667, 0.1887], ["Ga", 0.8333, 0.1667, 0.1887], ["N", 0.1667, 0.6667, 0.2003], ["N", 0.3333, 1.0, 0.2003], ["N", 0.1667, 0.1667, 0.2003], ["N", 0.3333, 0.5, 0.2003], ["N", 0.5, 0.8333, 0.2003], ["N", 0.5, 0.3333, 0.2003], ["N", 0.6667, 0.6667, 0.2003], ["N", 0.8333, 1.0, 0.2003], ["N", 0.6667, 0.1667, 0.2003], ["N", 0.8333, 0.5, 0.2003], ["N", 0.0, 0.8333, 0.2003], ["N", 1.0, 0.3333, 0.2003], ["H", 0.3333, 1.0, 0.2189], ["H", 0.1667, 0.1667, 0.2189], ["H", 0.3333, 0.5, 0.2189], ["H", 0.5, 0.8333, 0.2189], ["H", 0.6667, 0.6667, 0.2189], ["H", 0.6667, 0.1667, 0.2189], ["H", 0.8333, 0.5, 0.2189], ["H", 0.0, 0.8333, 0.2189], ["H", 1.0, 0.3333, 0.2189], ["Sr", 0.2684, 0.4969, 0.8872], ["Sr", 0.9029, 0.7682, 0.7316], ["O", 0.6279, 0.7162, 0.7889], ["O", 0.7508, 0.377, 0.6491], ["O", 0.1232, 0.7187, 0.9222], ["O", 0.7949, 0.0666, 0.6048], ["O", 0.3165, 0.2361, 0.8201], ["Sr", 0.4198, 0.6536, 0.7698], ["O", 0.7368, 0.0629, 0.9148], ["O", 0.9738, 0.8097, 0.5959], ["Sr", 0.9425, 0.4708, 0.8896], ["Sr", 0.9816, 0.1494, 0.9283], ["O", 0.1419, 0.3126, 0.8599], ["O", 0.3276, 0.3895, 0.7726], ["Tb", 0.4598, 0.0571, 0.7637], ["O", 0.4293, 0.221, 0.6514], ["O", 0.3601, 0.68, 0.5965], ["O", 0.2473, 0.6267, 0.9681], ["O", 0.2489, 0.807, 0.5401], ["Sr", 0.5785, 0.1969, 0.6232], ["O", 0.3552, 0.6409, 0.6943], ["Sr", 0.2114, 0.3925, 0.8153], ["O", 0.2046, 0.8874, 0.9675], ["O", 0.9811, 0.8461, 0.7727], ["O", 0.8466, 0.8615, 0.699], ["O", 0.3048, 0.3103, 0.9757], ["Sr", 0.9073, 0.1672, 0.8499], ["O", 0.0938, 0.6523, 0.6437], ["O", 0.792, 0.8001, 0.9177], ["Sr", 0.6628, 0.7645, 0.8303], ["Sr", 0.3494, 0.5103, 0.9441], ["O", 0.8802, 0.6354, 0.5418], ["O", 0.457, 0.5548, 0.6499], ["O", 0.5597, 0.4588, 0.695], ["Tb", 0.5931, 0.4504, 0.6546], ["O", 0.11, 0.3978, 0.9228], ["Sr", 0.1573, 0.6931, 0.6023], ["Tb", 0.6588, 0.1561, 0.939], ["O", 0.4897, 0.1983, 0.7333], ["Tb", 0.3301, 0.8301, 0.9421], ["Sr", 0.3467, 0.191, 0.9138], ["O", 0.809, 0.9233, 0.8624], ["O", 0.1663, 0.4312, 0.5395], ["O", 0.9881, 0.9715, 0.5445], ["O", 0.383, 0.0768, 0.5942], ["Sr", 0.8014, 0.765, 0.5632], ["O", 0.8688, 0.1902, 0.5437], ["Sr", 0.9569, 0.4664, 0.6719], ["Sr", 0.6748, 0.86, 0.9461], ["O", 0.3584, 0.8329, 0.7532], ["O", 0.4269, 0.2041, 0.8717], ["O", 0.268, 0.879, 0.6833], ["Sr", 0.1855, 0.9498, 0.5658], ["O", 0.6955, 0.5679, 0.8251], ["Sr", 0.9945, 0.098, 0.686], ["Sr", 0.1936, 0.1313, 0.8581], ["O", 0.7598, 0.3638, 0.9225], ["Sr", 0.2346, 0.1164, 0.6244], ["Sr", 0.5129, 0.3882, 0.7953], ["Sr", 0.3686, 0.1222, 0.6916], ["O", 0.5935, 0.1991, 0.793], ["O", 0.5484, 0.6648, 0.975], ["Sr", 0.2318, 0.729, 0.7163], ["O", 0.4564, 0.4409, 0.9107], ["O", 0.2698, 0.6321, 0.8013], ["O", 0.1496, 0.6253, 0.8673], ["Sr", 0.834, 0.3227, 0.8053], ["Sr", 0.596, 0.8422, 0.8884], ["O", 0.8452, 0.6269, 0.9654], ["Sr", 0.3797, 0.6562, 0.5556], ["Sr", 0.9879, 0.2867, 0.6207], ["O", 0.9562, 0.0004, 0.9651], ["O", 0.5058, 0.5214, 0.5464], ["Sr", 0.0032, 0.4988, 0.9471], ["O", 0.7741, 0.6743, 0.6495], ["O", 0.1016, 0.0231, 0.9043], ["Sr", 0.2801, 0.4111, 0.6783], ["Sr", 0.8437, 0.5634, 0.617], ["O", 0.2937, 0.1687, 0.544], ["Sr", 0.2386, 0.8576, 0.8847], ["Sr", 0.4047, 0.4997, 0.6095], ["Sr", 0.3287, 0.743, 0.6576], ["O", 0.475, 0.9444, 0.8591], ["O", 0.2933, 0.0037, 0.7884], ["Sr", 0.0083, 0.7925, 0.6707], ["O", 0.9633, 0.6099, 0.7083], ["O", 0.9818, 0.2058, 0.8084], ["Sr", 0.9186, 0.4356, 0.5546], ["O", 0.6322, 0.8459, 0.5444], ["O", 0.4765, 0.636, 0.859], ["Sr", 0.0136, 0.8463, 0.9418], ["O", 0.4434, 0.0396, 0.92], ["Tb", 0.7959, 0.6612, 0.786], ["O", 0.04, 0.0032, 0.6508], ["O", 0.6648, 0.293, 0.5446], ["Sr", 0.4261, 0.0924, 0.8265], ["O", 0.0416, 0.3137, 0.6645], ["O", 0.4482, 0.7401, 0.9239], ["Sr", 0.61, 0.1604, 0.8806], ["Sr", 0.3947, 0.3564, 0.7333], ["Sr", 0.6158, 0.6996, 0.6857], ["Sr", 0.1543, 0.7515, 0.7833], ["Sr", 0.9306, 0.6154, 0.8415], ["O", 0.8135, 0.6055, 0.8819], ["Sr", 0.4951, 0.3131, 0.5686], ["Tb", 0.9157, 0.8423, 0.8835], ["O", 0.5898, 0.4243, 0.6088], ["Sr", 0.336, 0.7206, 0.8403], ["Sr", 0.6726, 0.0485, 0.5688], ["Sr", 0.8531, 0.8901, 0.6246], ["Sr", 0.1268, 0.0917, 0.7882], ["Sr", 0.7145, 0.4177, 0.7215], ["O", 0.9277, 0.5674, 0.7979], ["O", 0.7059, 0.5535, 0.7518], ["O", 0.1888, 0.279, 0.6022], ["O", 0.8101, 0.3228, 0.853], ["Sr", 0.5626, 0.466, 0.8652], ["O", 0.2195, 0.2109, 0.7047], ["O", 0.8438, 0.2245, 0.9651], ["O", 0.532, 0.979, 0.9668], ["Sr", 0.7002, 0.5501, 0.924], ["O", 0.0792, 0.8684, 0.8552], ["O", 0.9672, 0.461, 0.595], ["Sr", 0.0876, 0.2104, 0.5624]]}, "definitions": "The barrier for holes is the channel's valence edge less the insulator's, and that for electrons is the insulator's conduction edge less the channel's. By our own rule, the glass's valence edge passes over one filled level for every 20 anions, which in oxides usually puts it 0.2 to 0.7 eV under the highest, and with nitrogen can put it further. Its conduction edge passes over up to as many empty levels that are spread over fewer than ten atoms.", "run_times": ["r²SCAN and HSE06 on the channel's crystal in our DFT code (4 atoms): 11 s on 16 vCPUs (Intel Xeon).", "melt, quench and vibrations of the glass with PET-MAD, 6 runs (92 atoms): 839 to 1,090 s each on 4 vCPUs (AMD EPYC, Intel Xeon).", "r²SCAN relaxation of the glass in our DFT code, 6 runs (92 atoms): 147 to 1,183 s each on 16 vCPUs (AMD EPYC, Intel Xeon).", "levels of the glass in our DFT code, once with HSE06 and twice with dielectric-dependent PBE0, 6 runs (92 atoms): 291 to 490 s each on 16 vCPUs (AMD EPYC, Intel Xeon).", "melt and quench of the insulator on the channel with PET-MAD, 10 runs (292 atoms): 576 to 1,419 s each on 16 vCPUs (AMD EPYC, Intel Xeon).", "r²SCAN relaxation of the stack in our DFT code, 10 runs (382 atoms): 804 to 1,933 s each on 16 vCPUs (AMD EPYC, Intel Xeon)."]}